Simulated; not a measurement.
{"formula": "SrPd4GaSn2", "space_group": "R-3m", "property": "orbital make-up of the electronic states", "method": {"name": "r²SCAN, with Löwdin's projections of the states", "program": "our DFT code", "known_error": "In our tests on 61 crystals, our DFT code and VASP agreed within 0.05 eV on a centre and 1 point on a share nine times in ten, but another choice of orbitals often changes a share by 10 to 60% of itself, and typically moves a centre by 0.1 eV, or by 0.3 for an early metal's d and 0.7 for a metal's p."}, "notes": ["Our DFT code projects the states on free atoms' orbitals, made orthogonal by Löwdin's method, and our own script averages over energy, so counts and shares are approximate.", "A shell's centre is the mean energy of the middle 80% of its filled states, over all its element's atoms, and its marks are the means around their 10% and 90% points. Its count includes its share of the bonds, so a formally empty shell has one too.", "Energies are from the Fermi level, and states are counted down to −12 eV, or −17 for Ga 4s, Ga 4p, Sn 5s and Sn 5p. A shell may have gaps between its marks, so its centre is a mean and needn't be a level. Weight in a distant band can pull a mark far out, and the centre too.", "Densities of states are of both spins, and are converged to about 5%, except beside narrow peaks and in dips. Those at the Fermi level are averaged over about 0.1 eV, so beside a steep edge they take in its tail.", "The rest of the states lies in shells that aren't named, such as most elements' outer s, or in no orbital, as between the atoms. Most metals' empty p shells aren't projected on, so their neighbours' counts and shares take in part of that weight.", "The empty d shell of Sr is projected on for the shares, and not for the counts.", "The d shell of Sr is wide enough to take in part of the neighbours' states, so its weight at the Fermi level can be too high.", "These states are calculated without spin–orbit coupling, which would split Sn 5p."], "values": {"filled_shells": {"Pd 4d": {"electrons_per_atom": 9.4, "centre_eV": -3.29, "lower_mark_eV": -4.8, "upper_mark_eV": -1.9}, "Ga 4s": {"electrons_per_atom": 1.2, "centre_eV": -7.2, "lower_mark_eV": -9.5, "upper_mark_eV": -1.7}, "Ga 4p": {"electrons_per_atom": 2.1, "centre_eV": -4.17, "lower_mark_eV": -8.2, "upper_mark_eV": -0.7}, "Sn 5s": {"electrons_per_atom": 1.4, "centre_eV": -7.71, "lower_mark_eV": -9.3, "upper_mark_eV": -2.3}, "Sn 5p": {"electrons_per_atom": 2.8, "centre_eV": -3.05, "lower_mark_eV": -5.6, "upper_mark_eV": -0.5}}, "states_at_the_fermi_level_per_eV_per_atom": 0.42, "mean_states_per_eV_per_atom_in_ranges_from_the_fermi_level": {"−1.5 to 0 eV": 0.47, "−0.3 to 0 eV": 0.46, "0 to 0.3 eV": 0.36, "0 to 1.5 eV": 0.33}, "shares_at_the_fermi_level_percent": {"Sn 5p": 33, "Pd 4d": 31, "Sr 4d": 12, "Ga 4p": 9, "Sn 5s": 4, "Ga 4s": 2, "the rest": 9}, "states_at_the_fermi_level_per_eV_per_atom_of_its_element": {"Sr 4d": 0.4, "Pd 4d": 0.26, "Ga 4s": 0.06, "Ga 4p": 0.3, "Sn 5s": 0.062, "Sn 5p": 0.56}}, "structure": {"cell": {"a": 4.495, "c": 27.783}, "sites": [["Sr", "3a", 0, 0, 0], ["Pd", "6c", 0, 0, 0.1416], ["Pd", "6c", 0, 0, 0.4116], ["Ga", "3b", 0, 0, 0.5], ["Sn", "6c", 0, 0, 0.2442]], "relaxed_in": "r²SCAN", "starting_structure": "a calculated one from the Alexandria database"}, "ground_state": {"method": "r²SCAN", "program": "our DFT code", "energy_above_hull_meV_per_atom": 86, "magnetic_order": "none"}, "notes_on_the_results": {"notes": ["Within 1.5 eV of the Fermi level the density of states, per eV and atom and averaged over about 0.1 eV, is highest (0.64) at −1.00 eV. Within 1.5 eV of the Fermi level it is lowest (0.26) at +1.30 eV."]}, "run_times": {"this_property": ["Our DFT code, r²SCAN single point with density of states, 2 runs (8 atoms, 9×9×9 k-mesh, 17×17×17 k-mesh for the density of states): 31 to 36 s each on 16 vCPUs (AMD EPYC).", "Of these, the runs added for the analysis of the shells (methods run: r²SCAN) used 8.3 vCPU-minutes.", "Of these, the runs added for the analysis of the Fermi level (methods run: r²SCAN) used 9.6 vCPU-minutes.", "A calculation may also rest on runs that weren't added for it."]}}